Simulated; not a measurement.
{"material": "amorphous SiO₂/largely crystalline HfO₂ with an oxide layer of 75% Ac and 25% Y", "family": "dipole layers between amorphous silica and largely crystalline hafnia", "design": {"dopant": "Y", "codopant": "Ac", "share": 75}, "added_cations_1e14_per_cm2": {"Ac": 5.44, "Y": 1.81}, "method": "Learned potentials made this structure. NEP89 quenched the two films, and PET-MAD relaxed them, and then, with every mass set to 25 u, melted the middle of the stack at 5000 K, held it at 3200 K for 4.5 ps, cooled it to 1400 K in 9 ps and then to 100 K, and relaxed it. r²SCAN at 500 eV (PAW, Γ point, dipole correction) then relaxed it for up to 12 steps, towards 0.12 eV/Å. Atoms tagged 0 stayed where the potentials put them, and those tagged 2 moved as one body. The undoped stacks' and crystalline oxides' values were calculated beforehand in the DFT code, with the same PAW files. A threshold shift is the vacuum step of a blank, which is the same stack with a layer of HfO₂, less this stack's.", "check_against_measurements": "This method missed its check: for six elements, differences between mean shifts were 0.32 V off, where 0.25 was allowed and predicting no change gives 0.44. That supports a large change's direction, and not its size. The other quantities are unchecked. No measured shift was compared for Ac. Measured with Y alone, in other stacks: −0.14 V for 0.1 nm of its oxide, and −0.22 V for 0.7 nm (Zheng et al., IEEE Transactions on Electron Devices, 2022).", "limits": "There is no silicon channel, gate metal or fixed charge, and the layer was put at the interface by hand. The potentials have no explicit long-range electrostatics. PET-MAD's energies favour large dipoles more than r²SCAN's do, so it probably exaggerates differences between layers. The slab's free faces can set its gap. The melt's height is fixed by an assumed volume for each oxide, which the added thickness mostly repeats.", "note": "This is one small glass. Its step scatters from glass to glass by 0.6 to 1.2 V, depending on the layer, so only the mean of many is a prediction. A state's shares are as the DFT code divides it among the atoms, and another division would give other shares.", "zero_of_the_shifts": "The blank only adds HfO₂ to HfO₂, which should shift nothing, yet its vacuum step lies 0.26 ± 0.05 V from that of the stack with no layer, for an unknown cause. So the zero of these shifts is unsure by about that much, and those from the blank were mostly more negative than the measured ones.", "threshold_shift_of_all_cells_V": {"mean": -0.555, "standard_error": 0.07, "cells": 128, "mean_from_the_stack_with_no_layer": -0.291}, "r2SCAN": {"vacuum_step_hafnia_less_silica_eV": -1.057, "slab_gap_eV": 3.915, "highest_filled_state_shares": {"Si": 0.0, "O": 0.94, "Hf": 0.02, "Y": 0.0, "Ac": 0.04}, "lowest_empty_state_shares": {"Si": 0.05, "O": 0.52, "Hf": 0.05, "Y": 0.34, "Ac": 0.04}, "threshold_shift_V": -0.875, "largest_force_left_eV_per_angstrom": 0.114, "dopants": {"Ac": {"effective_coordination_number": 6.39, "oxygen_bond_angstrom": 2.568, "share_of_its_oxygens_on_Si": 0.29, "share_of_its_oxygens_on_Hf": 0.74}, "Y": {"effective_coordination_number": 4.93, "oxygen_bond_angstrom": 2.258, "share_of_its_oxygens_on_Si": 0.44, "share_of_its_oxygens_on_Hf": 0.67}}, "Si_O_Si_bridges": 42, "oxygens_on_one_Si": 12, "O_O_bonds": 0}, "structure_from_the_learned_potentials": {"cell_angstrom": [10.5, 10.5, 30.0], "elements": "Si O O O O Si Si O O O Si O Si O O Si Si O Si Si O O O O O O O Si O O Si O O O O O O O Si O Si Si O O Si O Si O O O O Si O O O O Si O O O Si O O Si O O Si O O Si Si Si O Hf Hf O O O O O O O O Hf O Hf O O O O O Hf O Hf O Hf O O O O O Hf Hf O O Hf Hf O O O O O Hf Hf O O O O Hf Hf O O O O Hf Hf O O O O Hf Hf O O Hf Hf O Hf Hf O O O Hf O O O Y O O O O Ac Ac O Ac Ac Ac O Y O O Ac O O", "tags": "00000101101101110010101010110010110000110110010101101101111000011010010022122212111111222121212112212111221211122211112212211211122222211221221111111111111111111111", "positions_angstrom": [[2.89, 8.423, 5.929], [7.888, 6.806, 6.278], [8.286, 2.009, 7.256], [9.665, 8.575, 5.781], [4.387, 8.602, 5.354], [5.911, 7.628, 17.446], [6.776, 9.222, 8.811], [4.141, 3.35, 9.927], [2.739, 7.084, 12.356], [8.072, 8.752, 7.947], [0.376, 10.048, 12.385], [10.269, 5.019, 10.722], [1.938, 3.24, 6.996], [6.702, 10.125, 10.174], [8.543, 6.67, 13.337], [8.962, 5.796, 10.072], [1.843, 8.073, 8.47], [3.144, 2.26, 6.517], [8.568, 7.822, 12.228], [1.388, 6.0, 6.471], [6.609, 3.172, 13.224], [4.971, 0.527, 5.764], [1.941, 9.501, 12.358], [1.742, 9.541, 5.572], [7.943, 4.78, 10.946], [8.966, 5.626, 8.466], [8.876, 7.3, 10.691], [9.282, 3.955, 11.527], [0.643, 9.047, 7.929], [0.4, 2.81, 6.692], [0.162, 1.586, 10.299], [2.182, 4.626, 6.233], [4.451, 8.947, 11.533], [4.46, 5.121, 12.525], [7.006, 9.18, 5.519], [5.868, 2.868, 6.208], [1.496, 6.551, 8.003], [10.315, 5.756, 6.174], [2.858, 8.458, 11.51], [6.18, 7.891, 9.686], [8.16, 8.385, 6.353], [5.869, 1.876, 12.602], [9.516, 3.859, 13.098], [10.125, 0.452, 6.302], [8.85, 5.644, 6.842], [1.61, 2.326, 10.76], [0.329, 9.528, 6.391], [2.243, 8.258, 10.024], [4.987, 1.571, 8.268], [9.444, 2.464, 10.91], [1.974, 4.809, 13.438], [9.874, 1.693, 7.273], [0.141, 0.099, 10.888], [5.97, 2.019, 10.928], [2.157, 7.042, 5.494], [6.987, 8.376, 12.228], [6.007, 8.824, 11.006], [2.396, 4.891, 10.868], [9.716, 8.917, 12.634], [5.635, 9.435, 7.684], [4.702, 1.822, 6.675], [6.578, 3.609, 8.57], [3.113, 8.473, 7.546], [2.936, 5.451, 12.292], [0.309, 0.778, 13.413], [1.97, 3.516, 8.581], [2.556, 3.526, 10.049], [10.328, 1.296, 8.758], [8.047, 4.34, 6.378], [5.507, 2.62, 9.46], [7.188, 3.207, 7.1], [5.518, 9.542, 6.071], [3.56, 2.18, 22.818], [0.06, 0.71, 24.212], [3.631, 7.677, 19.816], [7.056, 2.179, 22.823], [5.305, 4.667, 24.588], [5.311, 7.108, 24.639], [4.828, 6.155, 20.461], [5.312, 9.916, 24.584], [9.682, 5.461, 19.584], [0.431, 3.237, 15.394], [8.142, 0.657, 19.84], [3.834, 0.124, 20.651], [2.969, 9.798, 15.979], [0.113, 3.705, 20.196], [0.057, 4.707, 22.631], [0.054, 7.431, 22.826], [0.065, 9.958, 22.627], [1.898, 5.984, 16.761], [1.813, 9.914, 24.582], [8.11, 4.609, 17.294], [3.557, 4.708, 22.633], [3.48, 0.722, 17.621], [0.058, 2.182, 22.825], [7.073, 2.367, 20.289], [1.915, 3.571, 21.009], [3.558, 7.428, 22.829], [8.806, 4.667, 24.587], [1.06, 4.041, 18.261], [7.062, 7.427, 22.82], [0.892, 9.489, 16.406], [0.585, 6.264, 18.314], [0.444, 8.31, 18.048], [1.812, 1.855, 24.635], [3.561, 0.709, 24.21], [6.974, 9.603, 20.3], [8.804, 7.111, 24.646], [8.98, 2.784, 17.159], [5.17, 0.931, 16.559], [8.723, 3.299, 21.038], [3.564, 9.953, 22.628], [7.058, 5.961, 24.215], [8.806, 3.297, 23.114], [4.159, 5.262, 15.588], [5.368, 3.42, 21.008], [3.833, 9.619, 18.903], [3.24, 1.56, 19.489], [7.057, 0.712, 24.214], [8.808, 8.547, 23.111], [5.714, 0.78, 20.534], [1.806, 4.663, 24.587], [8.812, 9.92, 24.579], [1.421, 0.368, 17.872], [3.031, 4.309, 16.961], [1.808, 8.544, 23.111], [2.194, 8.946, 20.822], [8.567, 8.497, 20.888], [4.326, 7.291, 17.878], [5.306, 1.86, 24.641], [5.307, 3.299, 23.113], [5.311, 8.545, 23.112], [1.802, 7.106, 24.641], [7.059, 9.957, 22.63], [0.053, 5.959, 24.217], [3.697, 4.462, 20.396], [0.007, 1.944, 19.357], [1.809, 3.297, 23.111], [3.555, 5.959, 24.218], [2.244, 6.202, 19.662], [8.806, 1.86, 24.64], [7.059, 4.705, 22.632], [0.4, 2.193, 17.277], [7.715, 4.333, 15.42], [4.358, 1.57, 13.235], [9.648, 5.832, 16.918], [3.304, 7.353, 15.819], [5.155, 8.734, 20.991], [1.156, 7.943, 15.17], [10.143, 0.497, 16.077], [2.614, 2.359, 16.497], [2.082, 2.403, 13.843], [6.285, 5.398, 13.879], [6.807, 6.27, 17.573], [8.657, 2.098, 14.634], [0.056, 10.081, 19.979], [7.288, 5.93, 20.439], [6.687, 0.648, 13.39], [5.13, 10.356, 14.846], [5.613, 8.207, 15.902], [7.143, 3.843, 18.969], [10.474, 5.727, 14.625], [4.108, 4.144, 18.508], [6.599, 8.618, 18.569]]}, "structure_after_r2SCAN": {"cell_angstrom": [10.5, 10.5, 30.0], "elements": "Si O O O O Si Si O O O Si O Si O O Si Si O Si Si O O O O O O O Si O O Si O O O O O O O Si O Si Si O O Si O Si O O O O Si O O O O Si O O O Si O O Si O O Si O O Si Si Si O Hf Hf O O O O O O O O Hf O Hf O O O O O Hf O Hf O Hf O O O O O Hf Hf O O Hf Hf O O O O O Hf Hf O O O O Hf Hf O O O O Hf Hf O O O O Hf Hf O O Hf Hf O Hf Hf O O O Hf O O O Y O O O O Ac Ac O Ac Ac Ac O Y O O Ac O O", "tags": "00000101101101110010101010110010110000110110010101101101111000011010010022122212111111222121212112212111221211122211112212211211122222211221221111111111111111111111", "positions_angstrom": [[2.89, 8.423, 5.929], [7.888, 6.806, 6.278], [8.286, 2.009, 7.256], [9.665, 8.575, 5.781], [4.387, 8.602, 5.354], [6.465, 7.803, 17.163], [6.776, 9.222, 8.811], [4.162, 3.194, 10.02], [2.713, 7.052, 12.318], [8.072, 8.752, 7.947], [0.518, 10.081, 12.296], [10.396, 4.98, 10.583], [1.938, 3.24, 6.996], [6.726, 10.059, 10.203], [8.894, 6.692, 13.243], [9.081, 5.817, 10.052], [1.843, 8.073, 8.47], [3.144, 2.26, 6.517], [8.764, 7.844, 12.161], [1.388, 6.0, 6.471], [6.952, 3.141, 13.046], [4.971, 0.527, 5.764], [2.083, 9.546, 12.286], [1.742, 9.541, 5.572], [8.084, 4.846, 10.984], [8.966, 5.626, 8.466], [9.051, 7.34, 10.613], [9.428, 3.966, 11.484], [0.643, 9.047, 7.929], [0.4, 2.81, 6.692], [0.208, 1.598, 10.287], [2.182, 4.626, 6.233], [4.548, 8.831, 11.547], [4.866, 5.583, 12.063], [7.006, 9.18, 5.519], [5.868, 2.868, 6.208], [1.496, 6.551, 8.003], [10.315, 5.756, 6.174], [2.934, 8.424, 11.488], [6.234, 7.835, 9.636], [8.16, 8.385, 6.353], [6.262, 1.82, 12.448], [9.823, 3.933, 13.01], [10.125, 0.452, 6.302], [8.85, 5.644, 6.842], [1.635, 2.371, 10.758], [0.329, 9.528, 6.391], [2.291, 8.247, 10.006], [4.987, 1.571, 8.268], [9.481, 2.457, 10.895], [2.605, 4.649, 13.287], [9.874, 1.693, 7.273], [0.28, 0.084, 10.787], [6.23, 2.006, 10.79], [2.157, 7.042, 5.494], [7.136, 8.274, 12.185], [6.093, 8.7, 11.0], [2.563, 4.97, 10.734], [9.858, 8.975, 12.554], [5.635, 9.435, 7.684], [4.702, 1.822, 6.675], [6.578, 3.609, 8.57], [3.113, 8.473, 7.546], [3.297, 5.508, 12.094], [0.46, 0.831, 13.278], [1.97, 3.516, 8.581], [2.597, 3.537, 10.032], [10.328, 1.296, 8.758], [8.047, 4.34, 6.378], [5.556, 2.599, 9.448], [7.188, 3.207, 7.1], [5.518, 9.542, 6.071], [4.171, 2.459, 22.498], [0.67, 0.989, 23.891], [4.186, 7.88, 19.523], [7.666, 2.459, 22.502], [5.916, 4.946, 24.268], [5.922, 7.388, 24.319], [5.388, 6.378, 20.14], [5.922, 10.196, 24.264], [10.253, 5.656, 19.261], [0.93, 3.33, 15.179], [8.701, 0.902, 19.471], [4.429, 0.349, 20.322], [3.531, 9.948, 15.68], [0.714, 3.907, 19.883], [0.668, 4.987, 22.311], [0.665, 7.71, 22.506], [0.676, 10.238, 22.307], [2.454, 6.112, 16.432], [2.423, 10.193, 24.262], [8.64, 4.777, 17.036], [4.168, 4.988, 22.312], [4.065, 0.9, 17.316], [0.669, 2.462, 22.505], [7.668, 2.601, 19.996], [2.52, 3.806, 20.701], [4.169, 7.708, 22.508], [9.417, 4.946, 24.266], [1.631, 4.213, 17.965], [7.673, 7.706, 22.499], [1.437, 9.643, 16.168], [1.138, 6.415, 17.97], [1.019, 8.462, 17.784], [2.423, 2.135, 24.314], [4.172, 0.989, 23.889], [7.545, 9.864, 19.947], [9.415, 7.391, 24.326], [9.537, 2.961, 17.003], [5.791, 1.025, 16.311], [9.33, 3.517, 20.729], [4.175, 10.233, 22.307], [7.669, 6.24, 23.895], [9.417, 3.576, 22.793], [4.714, 5.456, 15.28], [5.945, 3.662, 20.7], [4.412, 9.819, 18.608], [3.896, 1.799, 19.149], [7.668, 0.991, 23.893], [9.418, 8.826, 22.79], [6.303, 1.015, 20.264], [2.416, 4.943, 24.267], [9.423, 10.199, 24.258], [2.022, 0.524, 17.6], [3.586, 4.449, 16.59], [2.418, 8.824, 22.79], [2.791, 9.173, 20.556], [9.14, 8.771, 20.572], [4.877, 7.493, 17.588], [5.917, 2.14, 24.321], [5.918, 3.579, 22.793], [5.922, 8.824, 22.792], [2.413, 7.385, 24.32], [7.669, 10.236, 22.31], [0.664, 6.239, 23.896], [4.292, 4.67, 20.043], [0.633, 2.116, 19.125], [2.42, 3.577, 22.791], [4.166, 6.238, 23.898], [2.8, 6.424, 19.339], [9.417, 2.139, 24.32], [7.67, 4.984, 22.311], [0.942, 2.346, 17.033], [8.028, 4.36, 15.286], [4.776, 1.461, 13.081], [10.201, 5.978, 16.573], [3.839, 7.509, 15.536], [5.758, 8.969, 20.675], [1.692, 8.107, 14.94], [10.642, 0.629, 15.938], [3.196, 2.487, 16.193], [2.459, 2.25, 13.645], [6.666, 5.423, 13.61], [7.383, 6.475, 17.362], [8.994, 2.158, 14.57], [0.618, 10.247, 19.679], [7.863, 6.232, 20.098], [7.153, 0.618, 13.156], [5.664, 10.363, 14.64], [6.178, 8.315, 15.607], [7.678, 4.076, 18.708], [11.048, 5.816, 14.319], [4.652, 4.372, 18.146], [7.151, 8.841, 18.243]]}, "run_times": ["melt and quench of 2 cells with the learned potential PET-MAD, 64 runs (164 atoms): 2,298 to 8,428 s each on 4 vCPUs (AMD EPYC, Intel Xeon).", "r²SCAN relaxation, 128 runs (164 atoms): 363 to 3,059 s each on 16 vCPUs (AMD EPYC, Intel Xeon).", "HSE06 single point, 4 runs (164 atoms): 1,008 to 1,417 s each on 16 vCPUs (AMD EPYC, Intel Xeon)."]}